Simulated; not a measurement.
{"subject": "A step of wet etching: the Si–Si bond of SiH(NH₂)₂–SiH₃, attacked in water by OH⁻, with 3 further water molecules", "context": "The cluster is a free molecule that stands for one site of silicon-rich nitride, with no lattice to hold it. The etchant is met in TMAH, KOH and ammonia baths. Clusters and etchants are crossed systematically, so this needn't be a workable etch, and one step's rate isn't a film's etch rate.", "cluster_smiles": "N[SiH:1](N)[SiH3:2]", "etchant_smiles": "[OH-:3]", "numbered_atoms": "1 is the centre, 2 leaves it, and 3 or an atom like it attacks. Protons on N, O, S and halogens are free to move, so the names are of the starting forms.", "total_charge": -1, "method": {"search": "A learned potential (OrbMol-v2), with a correction for the solvent that we fitted to DFT, searched at random for the complexes, intermediates and saddles, with protons passing directly or by way of the other molecules. It kept only paths on which the named etchant breaks the named bond, though a water may bind the centre too, and which leave the cluster's other bonds whole. So an attack by another of the molecules, on another bond or on a capping group may be faster. Most of that search ran on a quicker network that we taught to copy the potential, which then refined the lowest. All structures are closed shells, so no path by way of radicals, or of the solid's own electrons and holes, was searched.", "structures_and_vibrations": "B3LYP-D4 in PySCF, in a C-PCM continuum of water with SMD's radii (but at least 2 Å for metals), then converged the lowest candidates, followed each saddle downhill to both its ends by relaxations in short steps, and gave the vibrations, by differences of its forces. Its basis is def2-SVP on H to F, and def2-TZVP on heavier atoms without the main groups' f functions, with diffuse functions on N, chalcogens and halogens. Every structure, vibration and energy here is from DFT or beyond. ", "energies": "Final energies are single points by PySCF, in the def2-TZVPD basis with density fitting, in SMD's continuum of water at 25 °C, with SMD18's radii for Br and I and at least 2 Å for each metal. Elements past Kr have def2's scalar-relativistic core potentials, and there is no other relativity, no spin–orbit coupling and no counterpoise correction. The second continuum is C-PCM, with 1.2 times the van der Waals radii (1.32 Å for H, and at least 2.4 Å for metals) and no surface tensions. The values in a vacuum are on the same structures. There most ions with two or more negative charges don't bind their last electrons, which only the basis holds in. CCSD(T) is a composite estimate of its basis limit in a vacuum, with ωB97M-V's solvation energy added: Hartree–Fock in quadruple zeta, MP2's correlation extrapolated from triple and quadruple zeta (both by PySCF), and Psi4's DLPNO-CCSD(T) less its local MP2 in triple zeta, with its normal cut-offs, but for a tight one on pairs and looser ones on triples. The bases are jun-cc-pV(n+d)Z for H, B to F and Al to Cl, cc-pwCVnZ for the d block, and aug-cc-pwCVnZ less its highest diffuse shell for the heavier p block, with core potentials from Cu on. The d block's outer cores and the heavier p block's d shells are correlated, and other cores are frozen. On 14 small reactions of ours, the local approximation was 0.014 eV (0.6% of their mean size) from canonical CCSD(T) on average, and at most 0.04 eV (3%), and bound every complex a little too weakly.", "charges_and_bond_orders": "Charges, Wiberg's bond orders (both in intrinsic atomic orbitals) and frontier levels are ωB97M-V's in SMD. Atoms are numbered by their lines in that point's own structure, and angles are in degrees.", "free_energies": "A free energy adds to each method's energy the zero-point and thermal terms of a rigid rotor and harmonic oscillator, with Grimme's free-rotor entropy for soft modes, at 1 mol/L. Each state is the lowest arrangement that was found for it, with no symmetry number or entropy of conformers, so values are for one bond. Changes of conformer and of hydrogen bonds, the moves of protons away from an intermediate's centre or within the reactants' and products' complexes, and a metal's uptake of water are all taken to be fast.", "barriers_and_rates": "The barrier is the largest rise in free energy along the path, from the separate reactants, their complex, or any intermediate that is reached before that rise's top. B3LYP-D4, with estimated thermal terms, judges which minima off the path are so reached. But where such a minimum seemed deep enough to raise the barrier, and its way in lay within about 30 kJ/mol of that top, ωB97M-V at 25 °C settles it for all methods. Every method's barrier is along the path that is lowest by ωB97M-V, which needn't be its own lowest. Rates are Eyring's, with no tunnelling or recrossing. The continuum is that of pure water at 25 °C at every temperature, which is a rough stand-in for a hot or concentrated bath, and its own entropy is counted in the energy. Bringing molecules together costs a gas's entropy here, so a barrier from the separate reactants probably grows too fast with temperature, by roughly 15 kJ/mol in 100 K, and these rates give no reliable activation energy."}, "known_errors": "These calculations missed their check against measurements, in every method. On 31 measured rates of molecules in water, ωB97M-V's barriers are 13 kJ/mol (17%) off on average, which is over a hundredfold in rate. It orders 49 of 53 clearly different pairs of molecules' rates rightly, but its differences are about as far off as the measured ones are large. Against 19 etch rates of Si, Ge and their compounds, each taken as one site's barrier, it's 27 kJ/mol (30%) off, and orders only 16 of 21 clear pairs rightly, so it doesn't predict selectivities. Its 22 activation energies are 30 kJ/mol (51%) too low on average. No molecule tested an oxidation, fluoride's attack on Si, or any bond of Si or Ge but Si–O, and nothing tested HfO₂, ZrO₂, a low-k film or any III–V compound but AlN. For Si–Si and Si–H bonds, ωB97M-V's barriers are 4 kJ/mol (5%) off on average against five etch rates of silicon, in baths with no oxidant. Water's own path also runs in such a bath, so a barrier above water's doesn't mean that this etchant slows the step. In our own tests, three new searches in place of the one, with an earlier and less thorough way of following them up, moved 102 barriers by 4 kJ/mol (6%) on average, 13 of them by over 10, and by at most 26. Converging and vibrating the structures again in a triple-zeta basis on every atom moved 21 smaller cases' barriers by 1.2 kJ/mol (1.4%) on average, and by at most 4. The forces leave out the grid's response. Adding it, on a finer grid, moved 34 structures' free energies by 0.3 kJ/mol on average (0.4% of a typical barrier), and by at most 3.", "separate_reactants": {"about": "The zero of every level is the cluster alone at 1 mol/L, and the etchant together with its waters at 1 mol/L, each in the continuum.", "cluster": {"centre": "Si2", "centre's_charge": 1.08, "centre's_neighbours": [{"atoms": "Si2–Si4", "group": "SiH₃, which leaves", "length_ang": 2.348, "bond_order": 0.96, "charge": 0.33}, {"atoms": "Si2–N1", "group": "NH₂", "length_ang": 1.729, "bond_order": 0.84, "charge": -1.05, "hydrogen_bonds_accepted": 0, "angle_from_the_leaving_atom": 107}, {"atoms": "Si2–N3", "group": "NH₂", "length_ang": 1.73, "bond_order": 0.84, "charge": -1.05, "hydrogen_bonds_accepted": 0, "angle_from_the_leaving_atom": 107}, {"atoms": "Si2–H7", "group": "H", "length_ang": 1.485, "bond_order": 0.91, "charge": -0.18, "angle_from_the_leaving_atom": 113}], "highest_filled_eV": -9.4, "lowest_empty_eV": 1.116}, "etchant_with_its_waters": {"molecules": "OH⁻ + 3 H₂O", "highest_filled_eV": -9.85}}, "mechanism": "associative: the centre takes a new group, and the bond breaks afterwards", "lowest_path_found": [{"point": "the reactants' complex", "molecules": "Si₂H₈N₂ + OH⁻ + 3 H₂O", "free_energy_at_25_C_kJ_per_mol": {"ωB97M-V": 34.5, "PBE0-D3(BJ)": 29.9, "r²SCAN-D4": 27.8, "LC-ωPBE-D3(BJ)": 37.6, "CCSD(T)": 35.4, "ωB97M-V in C-PCM": 38.6}, "energy_without_thermal_terms_by_ωB97M-V_kJ_per_mol": -32.5, "centre": "Si2", "centre's_charge": 1.11, "centre's_neighbours": [{"atoms": "Si2–Si4", "group": "SiH₃, which leaves", "length_ang": 2.354, "bond_order": 0.94, "charge": 0.32}, {"atoms": "Si2–N1", "group": "NH₂", "length_ang": 1.73, "bond_order": 0.84, "charge": -1.02, "hydrogen_bonds_accepted": 1, "angle_from_the_leaving_atom": 115}, {"atoms": "Si2–N3", "group": "NH₂", "length_ang": 1.738, "bond_order": 0.81, "charge": -1.01, "hydrogen_bonds_accepted": 1, "angle_from_the_leaving_atom": 106}, {"atoms": "Si2–H11", "group": "H", "length_ang": 1.492, "bond_order": 0.88, "charge": -0.19, "angle_from_the_leaving_atom": 110}]}, {"point": "saddle 1", "what": "Between the two ends of its descents, Si2–O5 forms.", "unstable_mode_per_cm": "43i", "that_mode_mostly_changes": ["Si2–O5"], "free_energy_at_25_C_kJ_per_mol": {"ωB97M-V": 43.9, "PBE0-D3(BJ)": 46.0, "r²SCAN-D4": 39.0, "LC-ωPBE-D3(BJ)": 49.3, "CCSD(T)": 48.8, "ωB97M-V in C-PCM": 44.0}, "energy_without_thermal_terms_by_ωB97M-V_kJ_per_mol": -23.3, "centre": "Si2", "centre's_charge": 1.09, "centre's_neighbours": [{"atoms": "Si2–Si4", "group": "SiH₃, which leaves", "length_ang": 2.337, "bond_order": 0.94, "charge": 0.33}, {"atoms": "Si2–N1", "group": "NH₂", "length_ang": 1.752, "bond_order": 0.77, "charge": -1.01, "hydrogen_bonds_accepted": 1, "angle_from_the_leaving_atom": 113}, {"atoms": "Si2–N3", "group": "NH₂", "length_ang": 1.725, "bond_order": 0.85, "charge": -1.03, "hydrogen_bonds_accepted": 0, "angle_from_the_leaving_atom": 111}, {"atoms": "Si2–O5", "group": "OH", "length_ang": 2.744, "bond_order": 0.08, "charge": -0.93, "hydrogen_bonds_accepted": 2, "angle_from_the_leaving_atom": 72}, {"atoms": "Si2–H11", "group": "H", "length_ang": 1.5, "bond_order": 0.88, "charge": -0.21, "angle_from_the_leaving_atom": 109}]}, {"point": "intermediate 1", "what": "an adduct", "molecules": "Si₂H₉N₂O⁻ + 3 H₂O", "free_energy_at_25_C_kJ_per_mol": {"ωB97M-V": 19.7, "PBE0-D3(BJ)": 19.4, "r²SCAN-D4": 13.8, "LC-ωPBE-D3(BJ)": 28.0, "CCSD(T)": 19.8, "ωB97M-V in C-PCM": 16.8}, "energy_without_thermal_terms_by_ωB97M-V_kJ_per_mol": -62.0, "centre": "Si2", "centre's_charge": 1.18, "centre's_neighbours": [{"atoms": "Si2–Si4", "group": "SiH₃, which leaves", "length_ang": 2.376, "bond_order": 0.87, "charge": 0.24}, {"atoms": "Si2–N1", "group": "NH₂", "length_ang": 1.779, "bond_order": 0.73, "charge": -0.99, "hydrogen_bonds_accepted": 1, "angle_from_the_leaving_atom": 118}, {"atoms": "Si2–N3", "group": "NH₂", "length_ang": 1.784, "bond_order": 0.72, "charge": -0.98, "hydrogen_bonds_accepted": 1, "angle_from_the_leaving_atom": 119}, {"atoms": "Si2–O5", "group": "OH", "length_ang": 1.822, "bond_order": 0.46, "charge": -0.93, "hydrogen_bonds_accepted": 1, "angle_from_the_leaving_atom": 95}, {"atoms": "Si2–H11", "group": "H", "length_ang": 1.577, "bond_order": 0.72, "charge": -0.33, "angle_from_the_leaving_atom": 88}]}, {"point": "saddle 2", "what": "Between the two ends of its descents, Si2–Si4 breaks.", "unstable_mode_per_cm": "120i", "that_mode_mostly_changes": ["Si2–Si4"], "free_energy_at_25_C_kJ_per_mol": {"ωB97M-V": 22.2, "PBE0-D3(BJ)": 28.8, "r²SCAN-D4": 26.5, "LC-ωPBE-D3(BJ)": 44.8, "CCSD(T)": 28.9, "ωB97M-V in C-PCM": 19.3}, "energy_without_thermal_terms_by_ωB97M-V_kJ_per_mol": -52.2, "centre": "Si2", "centre's_charge": 1.48, "centre's_neighbours": [{"atoms": "Si2–Si4", "group": "SiH₃, which leaves", "length_ang": 3.112, "bond_order": 0.29, "charge": -0.25}, {"atoms": "Si2–N1", "group": "NH₂", "length_ang": 1.74, "bond_order": 0.77, "charge": -1.01, "hydrogen_bonds_accepted": 1, "angle_from_the_leaving_atom": 86}, {"atoms": "Si2–N3", "group": "NH₂", "length_ang": 1.746, "bond_order": 0.76, "charge": -1.01, "hydrogen_bonds_accepted": 1, "angle_from_the_leaving_atom": 85}, {"atoms": "Si2–O8", "group": "OH", "length_ang": 1.707, "bond_order": 0.64, "charge": -0.9, "hydrogen_bonds_accepted": 1, "angle_from_the_leaving_atom": 172}, {"atoms": "Si2–H11", "group": "H", "length_ang": 1.482, "bond_order": 0.82, "charge": -0.22, "angle_from_the_leaving_atom": 70}]}, {"point": "intermediate 2", "what": "an intermediate with the bond broken and a new group on the centre", "molecules": "SiH₆N₂O + SiH₃⁻ + 3 H₂O", "free_energy_at_25_C_kJ_per_mol": {"ωB97M-V": -14.3, "PBE0-D3(BJ)": -8.5, "r²SCAN-D4": -11.8, "LC-ωPBE-D3(BJ)": 8.1, "CCSD(T)": -7.1, "ωB97M-V in C-PCM": -15.8}, "energy_without_thermal_terms_by_ωB97M-V_kJ_per_mol": -83.8, "centre": "Si2", "centre's_charge": 1.57, "centre's_neighbours": [{"atoms": "Si2–Si4", "group": "SiH₃, which leaves", "length_ang": 4.234, "bond_order": 0, "charge": -0.28}, {"atoms": "Si2–N1", "group": "NH₂", "length_ang": 1.727, "bond_order": 0.8, "charge": -1.02, "hydrogen_bonds_accepted": 1, "angle_from_the_leaving_atom": 85}, {"atoms": "Si2–N3", "group": "NH₂", "length_ang": 1.735, "bond_order": 0.76, "charge": -1.02, "hydrogen_bonds_accepted": 1, "angle_from_the_leaving_atom": 88}, {"atoms": "Si2–O7", "group": "OH", "length_ang": 1.643, "bond_order": 0.79, "charge": -0.94, "hydrogen_bonds_accepted": 0, "angle_from_the_leaving_atom": 46}, {"atoms": "Si2–H11", "group": "H", "length_ang": 1.481, "bond_order": 0.86, "charge": -0.21, "angle_from_the_leaving_atom": 149}], "imaginary_modes_counted_as_real_per_cm": ["53i"]}, {"point": "saddle 3", "what": "Between the two ends of its descents, H17 moves from O5 to Si4.", "unstable_mode_per_cm": "1146i", "that_mode_mostly_changes": ["O5–H17", "Si4–H17"], "free_energy_at_25_C_kJ_per_mol": {"ωB97M-V": -2.5, "PBE0-D3(BJ)": -2.0, "r²SCAN-D4": -12.5, "LC-ωPBE-D3(BJ)": 14.0, "CCSD(T)": 2.3, "ωB97M-V in C-PCM": -2.5}, "energy_without_thermal_terms_by_ωB97M-V_kJ_per_mol": -57.8, "centre": "Si2", "centre's_charge": 1.56, "centre's_neighbours": [{"atoms": "Si2–Si4", "group": "SiH₃, which leaves", "length_ang": 4.123, "bond_order": 0, "charge": -0.01}, {"atoms": "Si2–N1", "group": "NH₂", "length_ang": 1.748, "bond_order": 0.74, "charge": -1.02, "hydrogen_bonds_accepted": 1, "angle_from_the_leaving_atom": 144}, {"atoms": "Si2–N3", "group": "NH₂", "length_ang": 1.74, "bond_order": 0.76, "charge": -1.02, "hydrogen_bonds_accepted": 1, "angle_from_the_leaving_atom": 100}, {"atoms": "Si2–O5", "group": "OH", "length_ang": 1.619, "bond_order": 0.86, "charge": -0.99, "hydrogen_bonds_accepted": 1, "angle_from_the_leaving_atom": 41}, {"atoms": "Si2–H11", "group": "H", "length_ang": 1.489, "bond_order": 0.83, "charge": -0.23, "angle_from_the_leaving_atom": 78}], "other_changing_bonds": [{"atoms": "Si4–H17", "length_ang": 1.848, "bond_order": 0.54}, {"atoms": "O5–H17", "length_ang": 1.232, "bond_order": 0.39}]}, {"point": "the products' complex", "molecules": "SiH₅N₂O⁻ + SiH₄ + 3 H₂O", "free_energy_at_25_C_kJ_per_mol": {"ωB97M-V": -103.7, "PBE0-D3(BJ)": -83.3, "r²SCAN-D4": -100.0, "LC-ωPBE-D3(BJ)": -88.0, "CCSD(T)": -100.3, "ωB97M-V in C-PCM": -101.8}, "energy_without_thermal_terms_by_ωB97M-V_kJ_per_mol": -162.8, "centre": "Si2", "centre's_charge": 1.52, "centre's_neighbours": [{"atoms": "Si2–Si4", "group": "SiH₄, which leaves", "length_ang": 4.231, "bond_order": 0, "charge": 0.57}, {"atoms": "Si2–N1", "group": "NH₂", "length_ang": 1.754, "bond_order": 0.72, "charge": -1.03, "hydrogen_bonds_accepted": 1}, {"atoms": "Si2–N3", "group": "NH₂", "length_ang": 1.734, "bond_order": 0.79, "charge": -1.06, "hydrogen_bonds_accepted": 0}, {"atoms": "Si2–O5", "group": "O", "length_ang": 1.603, "bond_order": 0.93, "charge": -1.08, "hydrogen_bonds_accepted": 2}, {"atoms": "Si2–H11", "group": "H", "length_ang": 1.498, "bond_order": 0.82, "charge": -0.25}]}], "barrier": {"at_25_C_kJ_per_mol": {"ωB97M-V": 43.9, "PBE0-D3(BJ)": 46.0, "r²SCAN-D4": 39.0, "LC-ωPBE-D3(BJ)": 49.3, "CCSD(T)": 48.8, "ωB97M-V in C-PCM": 44.0}, "range_over_the_methods_kJ_per_mol": 10.3, "that_range_as_percent_of_ωB97M-V's_barrier": 23, "by_ωB97M-V_it_runs": "from the separate reactants to saddle 1", "its_parts_by_ωB97M-V_kJ_per_mol": {"energy_in_a_vacuum": -80.3, "the_continuum": 57.0, "zero_point_energy": 11.5, "thermal_enthalpy": -3.2, "minus_T_times_entropy": 59.0}, "the_same_rise_by_the_structures'_B3LYP-D4_kJ_per_mol": 49.5}, "rates": [{"celsius": 25, "barrier_by_ωB97M-V_kJ_per_mol": 43.9, "log10_of_the_rate_per_second_with_1_mol_per_L_of_etchant": {"ωB97M-V": 5.1, "PBE0-D3(BJ)": 4.7, "r²SCAN-D4": 6.0, "LC-ωPBE-D3(BJ)": 4.2, "CCSD(T)": 4.2, "ωB97M-V in C-PCM": 5.1}, "log10_of_the_dilute_rate_constant_from_the_separate_reactants_by_ωB97M-V_L_per_mol_s": 5.1}, {"celsius": 80, "barrier_by_ωB97M-V_kJ_per_mol": 54.7, "log10_of_the_rate_per_second_with_1_mol_per_L_of_etchant": {"ωB97M-V": 4.8, "PBE0-D3(BJ)": 4.5, "r²SCAN-D4": 5.5, "LC-ωPBE-D3(BJ)": 4.0, "CCSD(T)": 4.1, "ωB97M-V in C-PCM": 4.8}}], "net_reaction": {"about": "That bond's reaction with the neutral reagent, between separate molecules in the continuum with no explicit water, each at 1 mol/L but for water, which is pure. Against eight measured equilibria, ωB97M-V's net reactions are 28 kJ/mol (109%) too favourable for the four in which HF replaces a borate's OH, and 6 (47%) off on average for the rest.", "smiles": "N[SiH](N)[SiH3] + O >> N[SiH](N)O + [SiH4]", "free_energy_at_25_C_kJ_per_mol": {"ωB97M-V": -126.0, "PBE0-D3(BJ)": -104.9, "r²SCAN-D4": -120.8, "LC-ωPBE-D3(BJ)": -111.6, "CCSD(T)": -120.7, "ωB97M-V in C-PCM": -129.6}, "energy_without_thermal_terms_by_ωB97M-V_kJ_per_mol": -112.8}, "starts_in_the_search": 8223, "series": ["Si–SiH₃, with H or NH₂ on the centre, in which what changes is the number of NH₂ groups on the centre", "SiH(NH₂)₂–SiH₃ with each etchant"], "structures_ang": {"the separate cluster": ["N 1.444 -0.838 0.785", "Si 0.416 -0.198 -0.449", "N -0.822 -1.169 -1.168", "Si -0.657 1.674 0.477", "H 2.154 -1.530 0.542", "H 1.065 -1.039 1.710", "H 1.329 0.157 -1.566", "H -0.563 -1.934 -1.792", "H -1.645 -1.427 -0.624", "H -1.557 1.269 1.593", "H 0.324 2.650 1.025", "H -1.489 2.384 -0.533"], "the reactants' complex": ["N -0.839 -0.397 -1.273", "Si -1.817 0.528 -0.186", "N -0.831 1.805 0.460", "Si -2.613 -0.674 1.674", "O 1.605 0.814 1.719", "O 1.497 1.075 -2.237", "O 1.386 -2.261 -0.208", "O 2.905 -0.174 -0.372", "H -0.160 -1.061 -0.879", "H -1.328 -0.839 -2.052", "H -2.966 0.994 -1.016", "H -1.215 2.335 1.243", "H -0.422 2.458 -0.212", "H -3.569 -1.730 1.238", "H -1.491 -1.343 2.388", "H -3.319 0.199 2.655", "H 0.774 1.127 1.295", "H 0.630 0.667 -2.015", "H 2.117 0.641 -1.574", "H 1.589 -2.848 -0.951", "H 2.153 0.453 0.956", "H 3.866 -0.286 -0.362", "H 2.046 -1.484 -0.293"], "saddle 1": ["N -0.663 1.907 -0.596", "Si -0.831 0.978 0.880", "N 0.598 0.388 1.645", "Si -2.475 -0.678 0.756", "O 0.042 -0.978 -0.835", "O 2.372 -0.339 -1.668", "O 2.120 2.361 -1.052", "O 0.678 -3.065 0.542", "H -1.215 2.765 -0.641", "H -0.766 1.389 -1.468", "H -1.290 2.035 1.841", "H 1.203 1.056 2.120", "H 1.149 -0.315 1.159", "H -2.032 -1.996 1.287", "H -2.976 -0.883 -0.632", "H -3.686 -0.315 1.562", "H -0.541 -1.208 -1.571", "H 1.424 -0.615 -1.347", "H 2.985 -0.856 -1.125", "H 1.153 2.312 -0.843", "H 2.332 1.423 -1.271", "H 0.032 -3.119 1.261", "H 0.387 -2.248 -0.005"], "intermediate 1": ["N -1.202 1.235 -0.092", "Si -0.559 -0.170 0.788", "N 1.160 -0.643 0.720", "Si -2.023 -1.376 2.219", "O -0.820 -1.252 -0.654", "O 0.820 2.813 -1.267", "O 2.592 0.645 -1.232", "O 0.676 -0.709 -2.858", "H -1.578 1.979 0.496", "H -1.844 1.063 -0.866", "H -0.241 0.772 2.013", "H 1.669 -0.501 1.592", "H 1.347 -1.587 0.381", "H -2.874 -2.481 1.667", "H -2.986 -0.456 2.907", "H -1.257 -2.012 3.342", "H -1.751 -1.310 -0.911", "H 0.104 2.250 -0.861", "H 1.577 2.194 -1.314", "H 2.105 0.198 -0.465", "H 3.536 0.508 -1.069", "H 1.446 -0.252 -2.465", "H 0.104 -0.908 -2.069"], "saddle 2": ["N 0.670 -1.074 -0.891", "Si -0.547 -1.031 0.352", "N -0.891 0.518 1.080", "Si 1.836 -1.115 2.353", "O -2.034 0.667 -2.779", "O 0.684 1.338 -2.380", "O 0.186 2.825 -0.079", "O -1.884 -1.203 -0.695", "H 0.463 -1.726 -1.651", "H 1.627 -1.213 -0.575", "H -0.684 -2.208 1.243", "H -0.503 0.660 2.012", "H -1.884 0.763 1.086", "H 1.193 -1.348 3.722", "H 3.115 -0.447 2.865", "H 2.418 -2.520 2.186", "H -2.059 -0.002 -2.060", "H -1.105 0.989 -2.746", "H 0.580 1.999 -1.659", "H 0.990 3.025 0.424", "H -0.173 1.987 0.335", "H 0.737 0.482 -1.875", "H -2.737 -1.365 -0.268"], "intermediate 2": ["N 1.511 -0.488 1.009", "Si 0.135 -1.430 1.461", "N -0.712 -1.722 -0.024", "Si -1.890 2.282 1.678", "O -1.008 0.651 -1.514", "O 1.289 0.551 -2.988", "O -0.925 -0.759 2.522", "O 2.604 -1.443 -1.487", "H 2.280 -1.187 -0.590", "H 2.259 -0.406 1.699", "H 0.662 -2.637 2.138", "H -1.642 -2.135 0.062", "H -0.950 -0.170 -0.953", "H -3.309 2.764 1.379", "H -1.433 3.526 2.438", "H -1.291 2.702 0.327", "H 1.023 0.303 -3.886", "H 0.440 0.626 -2.480", "H -1.068 1.382 -0.870", "H -0.197 -2.227 -0.748", "H -1.282 0.167 2.297", "H 1.331 0.435 0.610", "H 2.174 -0.786 -2.078"], "saddle 3": ["N 2.481 -0.441 -0.433", "Si 0.887 -0.785 0.196", "N -0.111 -1.414 -1.084", "Si -2.010 0.505 2.831", "O 0.306 0.599 0.803", "O 2.222 1.431 -2.513", "O 0.043 2.572 -1.099", "O -2.836 -1.444 -0.291", "H 2.968 -1.234 -0.856", "H 3.125 0.012 0.219", "H 0.900 -1.872 1.214", "H 0.051 -2.392 -1.334", "H -0.140 -0.866 -1.947", "H -1.752 -0.112 4.188", "H -2.703 1.790 3.225", "H -3.205 -0.320 2.385", "H -0.614 0.557 1.621", "H 2.333 0.739 -1.800", "H 1.944 0.935 -3.298", "H 0.769 2.287 -1.695", "H 0.084 1.901 -0.373", "H -1.874 -1.419 -0.544", "H -2.868 -1.031 0.588"], "the products' complex": ["N 1.023 -0.767 -2.420", "Si 0.903 0.321 -1.050", "N -0.397 1.369 -1.519", "Si -1.019 1.789 2.422", "O 0.768 -0.555 0.285", "O -1.445 -1.872 0.583", "O 2.433 -0.234 2.266", "O -1.431 -2.229 -2.224", "H 1.717 -1.512 -2.337", "H 1.121 -0.337 -3.341", "H 2.080 1.241 -0.936", "H -0.553 2.206 -0.957", "H -1.298 0.944 -1.738", "H -2.009 1.213 1.481", "H 0.035 2.512 1.672", "H -1.713 2.746 3.323", "H -0.415 0.711 3.239", "H -2.109 -1.229 0.873", "H -0.581 -1.337 0.497", "H 3.231 -0.723 2.019", "H 1.800 -0.357 1.483", "H -0.582 -1.736 -2.370", "H -1.560 -2.164 -1.252"]}, "run_times": ["search by a learned potential (OrbMol-v2) plus a model of solvation, 3 runs (11 to 23 atoms): 109 to 1,285 s each on 16 vCPUs (AMD EPYC, Intel Xeon).", "convergence of saddles, with the descents to their ends, by B3LYP-D4 in C-PCM water, in PySCF, 3 runs (23 atoms): 461 to 544 s each on 8 vCPUs (AMD EPYC, Intel Xeon).", "relaxation of the lowest candidates by B3LYP-D4 in C-PCM water, in PySCF, 4 runs (23 atoms): 246 to 317 s each on 8 vCPUs (AMD EPYC, Intel Xeon).", "vibrations by B3LYP-D4 in C-PCM water, in PySCF, 7 runs (23 atoms): 416 to 677 s each on 16 vCPUs (AMD EPYC).", "relaxation of the lowest candidates by B3LYP-D4 in C-PCM water, in PySCF, 5 runs (3 to 12 atoms): 15 to 108 s each on 4 vCPUs (AMD EPYC).", "vibrations by B3LYP-D4 in C-PCM water, in PySCF, 5 runs (3 to 12 atoms): 7 to 215 s each on 4 vCPUs (AMD EPYC).", "search by a learned potential (OrbMol-v2) plus a model of solvation, 3 runs (3 to 10 atoms): 10 to 241 s each on 4 vCPUs (AMD EPYC).", "def2-TZVPD single points in PySCF, in four functionals in SMD water, and in ωB97M-V also in C-PCM and a vacuum, 12 runs (3 to 23 atoms): 18 to 526 s each on 4 vCPUs (AMD EPYC, Intel Xeon)."]}